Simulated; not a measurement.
{"formula": "IrP3", "space_group": "Im-3", "property": "surface energy and band edges", "of": {"face": "(3 1 0)", "terminations": ["P, with 2 P at 0.23 Å, 2 P (out of 3 P) at 0.42 Å and 2 Ir at 0.58 Å beneath it as cut", "P (out of 3 P), with 2 Ir at 1.11 Å beneath it as cut"]}, "method": {"name": "r²SCAN on a slab, with HSE06 for the band edges that are marked so", "program": "dft", "known_error": "In our tests on ten faces, ionisation energies were on average 0.4 eV off in HSE06 and 0.8 in r²SCAN, and up to 1.1 and 1.7 too low (MgO), and seven faces' affinities 0.3 and 0.4 eV off on average, and up to 0.9 and 1.2; the surface energy is untested."}, "notes": ["The band edges given are the crystal's own.", "Broken P–P bonds may be left dangling, and a face that rebonds can have a far lower energy and other band edges.", "The surface stress is rough: in our test on one face of a metal, it went from 0.8 to 1.9 N/m with the mesh and the thickness.", "The cut isn't flat, but goes round some atoms.", "The slab's two sides differ, so its energy and stress are their means, and any pair of numbers is in the order of the terminations.", "The slab is bare and stoichiometric. A learned potential (PET-OMat) chose its cut and starting positions, from which r²SCAN relaxed it, with its middle held. A reconstruction may have been missed.", "The values leave out spin–orbit coupling."], "caution": "Some of these results are doubtful; see the notes after them.", "values": {"mean_surface_energy_J_per_m2": 1.77, "ionisation_energy_eV": [4.49, 4.27], "electron_affinity_eV": [4.18, 3.96], "ionisation_energy_hse06_eV": [4.7, 4.46], "electron_affinity_hse06_eV": [3.98, 3.74], "work_function_eV": [5.2, 4.98], "mean_tensile_surface_stress_averaged_over_directions_N_per_m": -0.2, "outer_atoms_move_out_from_slab_middle_A": [{"P": -0.19}, {"P": -0.13}]}, "structure": {"cell": {"a": 8.043}, "sites": [["Ir", "8c", 0.25, 0.25, 0.25], ["P", "24g", 0, 0.1392, 0.3542]], "relaxed_in": "r²SCAN", "starting_structure": "a calculated one from the Materials Project", "slab": {"atoms": 96, "thickness_A": 15.3, "surface_cell": {"a": 8.04, "b": 13.34, "gamma": 107.5}}}, "ground_state": {"method": "r²SCAN", "program": "dft", "energy_above_hull_meV_per_atom": 0, "magnetic_order": "none"}, "notes_on_the_results": {"notes": ["The slab has no gap, because its faces have states of their own or charge passes between them. Moments or a larger reconstruction could open a gap and lower the energy.", "In the slab's middle the Fermi level lies 0.7 eV under the crystal's gap. In a thick crystal, charge would pass between the face and the inside and bend the bands, so the ionisation energy and the affinity may be too low by about as much.", "The band edges in HSE06 rest on its gap for the crystal, of 0.72 eV. In our tests on eight semiconductors of Ru or Ir, HSE06's gaps were 0.3 eV wider than measured on average, and r²SCAN's were the nearer in six.", "HSE06 was run on a mesh that is coarse for a slab with no gap, so its band edges are less sure.", "The cut breaks 7.8 Ir–P (2.35 Å) and 5.9 P–P (2.24 to 2.35 Å) bonds per nm², for the two new faces together.", "Another cut of this face gives 1.8 J/m².", "The remaining notes are on the crystal's structure and ground state.", "In r²SCAN, a gap as narrow as this crystal's is often half the real one, or less."]}, "run_times": {"this_property": ["The learned potential PET-OMat, first guess at the structure, which DFT may not use (16 atoms): 7 s on 4 vCPUs (Intel Xeon).", "The learned potential PET-OMat, screening and relaxations of candidate slabs, 3 runs (at most 128 atoms): from 1.8 min (1 face) to 6.2 min (8 faces) on 16 vCPUs (AMD EPYC), summing to 11 min.", "r²SCAN single point, 27 runs: from 11 s (48 atoms, 9 k-points, cell with vacuum) to 6.6 min (96 atoms, 40 k-points, cell with vacuum) on 16 vCPUs, summing to 53 min.", "r²SCAN single point, 4 runs: from 27 s (16 atoms, 150 k-points) to 39 s (16 atoms, 224 k-points) on 4 vCPUs (AMD EPYC), summing to 2.1 min.", "r²SCAN relaxation in a fixed cell, 15 runs (cell with vacuum): from 24 s (32 atoms, 16 k-points, 6 steps) to 3.8 min (96 atoms, 15 k-points, 6 steps) on 16 vCPUs (AMD EPYC), summing to 26 min.", "HSE06 single point with band energies (16 atoms, 4×4×4 k-mesh, bands at 2 k-points): 39 s on 16 vCPUs (AMD EPYC).", "r²SCAN single point with band energies, 2 runs (16 atoms, bands at 1 k-point): 6 s (4×4×4 k-mesh) and 8 s (5×5×5 k-mesh) on 4 vCPUs (AMD EPYC).", "r²SCAN single point with band energies (96 atoms, 49 k-points, bands at 15 k-points, cell with vacuum): 6.8 min on 16 vCPUs (AMD EPYC).", "HSE06 single point, 3 runs (cell with vacuum): from 9.0 min (32 atoms, 9 k-points) to 56 min (64 atoms, 6 k-points) on 16 vCPUs (AMD EPYC), summing to 75 min.", "HSE06 single point, 2 runs (64 atoms, 9 k-points, cell with vacuum): 50 to 51 min each on 32 vCPUs (AMD EPYC).", "Together these used 100 vCPU-hours.", "These runs were for 6 cuts of its faces together."]}}